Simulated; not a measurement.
{"formula": "Mg13Ir", "space_group": "C2/m", "property": "optical response and colour of a metal", "method": {"name": "r²SCAN", "program": "dft", "known_error": "In our tests on 21 metals, its reflectance near 633 nm missed the measured one by 4 percentage points in the median, but by 19 to 28 in copper, TiN and AuAl₂, and in an earlier test by 38 in VN."}, "notes": ["The spectrum is that of independent particles, without local fields or spin–orbit coupling. The free electrons' damping isn't calculated, but taken as 0.1 eV. The transitions between bands are smeared by 0.1 eV, and their lifetimes, which would smooth peaks and dips, are left out.", "A reflectance is a flat surface's at normal incidence, and the colour is that of its mirror reflection in daylight. They and ε are means over polarisations. The film is free-standing and has that mean ε, and the sunlight is AM1.5G. The sphere is far smaller than the wavelength, and a value for a range is a mean over photon energy.", "The lowest plasmon is taken as the first energy at which ε₁ rises through zero with an ε₂ under 2, or under 5 if that zero is sharp. The strongest peak of energy loss can lie far higher. Over 8 eV ε₁ often grazes zero, so the plasmon can be many eV wide, and another zero could have counted. Its energy hasn't been tested against measurement."], "values": {"unscreened_plasma_energy_of_free_electrons_eV": 4.44, "least_unscreened_plasma_energy_over_polarisations_eV": 4.31, "polarisation_of_plasmon_and_onset": "none, as they are those of the mean ε", "lowest_plasmon_eV": 11.4, "interband_onset_eV": null, "reflectance_percent": {"450 nm": 77, "550 nm": 78, "633 nm": 77, "650 nm": 77}, "permittivity_at_633_nm": {"ε1": -23, "ε2": 22}, "interband_ε2": {"0.5 eV": 86, "0.75 eV": 73, "1 eV": 74, "1.25 eV": 58, "1.5 eV": 39, "2 eV": 21, "3 eV": 7.0, "5 eV": 1.7}, "plasmonic_quality_−ε1/ε2_at_633_nm": 1.0, "colour_CIELAB": {"L*": 91, "a*": 0, "b*": 0, "C*": 0}, "sunlight_absorbed_by_an_opaque_piece_percent": 23, "daylight_through_a_10_nm_film_percent": 19, "width_of_hyperbolic_range_eV": 0.0, "absorption_of_a_small_sphere_in_water_um2_per_um3": {"400 to 700 nm": 10, "700 to 1350 nm": 2.4}, "mean_interband_ε2_from_800_to_2500_nm": 65}, "structure": {"cell": {"a": 12.269, "b": 8.689, "c": 5.637, "beta": 101.72}, "sites": [["Mg", "2a", 0, 0, 0], ["Mg", "4i", 0.2169, 0, 0.3746], ["Mg", "4i", 0.3866, 0, 0.0789], ["Mg", "8j", 0.0755, 0.2855, 0.3153], ["Mg", "8j", 0.1714, 0.1715, 0.8034], ["Ir", "2c", 0, 0, 0.5]], "relaxed_in": "r²SCAN", "starting_structure": "a calculated one, made by putting other elements into a structure from the Materials Project or the Crystallography Open Database and relaxing it with the learned potential PET-OMat"}, "ground_state": {"method": "r²SCAN", "program": "dft", "energy_above_hull_meV_per_atom": 6, "magnetic_order": "none"}, "notes_on_the_results": {"notes": ["The free electrons' plasma energy is 4.44 eV (4.6 along b, 4.3 at 5° from a and 4.3 nearly perpendicular to the ab plane). The mean ε₁ first rises through zero at 0.78 eV, but with an ε₂ of 81 that is too damped to count as a plasmon. The lowest zero that is sharp, or has little loss, is the plasmon at 11.40 eV.", "The mean ε₂ of the transitions between bands is already over 1 at 0.3 eV, the lowest energy that is looked at, so no onset is given. A clear window, in which it stays under 1 just above the plasmon, is looked for only where the plasmon lies under 5 eV.", "At 633 nm, depending on the polarisation, the reflectance runs from 75 to 80%, a contrast of 5 points.", "The absorption of a small sphere of it in water has no strong, clear peak between 0.5 and 5 eV, but rises to 286 μm² per μm³ by 5 eV. The sphere's plasmon needs ε₁ near −3.5 and a small ε₂.", "From 0.70 eV to 0.92 eV, ε₁ is negative for one polarisation and positive for another. But to count as hyperbolic it has to be larger in size than ε₂ in both, and no such range is 0.05 eV wide. Within that stretch it comes nearest at 0.82 eV, where ε is −17 + 97i at 33° from c and 14 + 76i at 22° from a."]}, "run_times": {"this_property": ["r²SCAN single point with independent-particle optics (14 atoms, 224 k-points, 112-point k-mesh for the optics, 164 bands, k·p interpolation between the k-points): 47 s on 16 vCPUs (AMD EPYC)."]}}